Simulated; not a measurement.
{"material": "amorphous Al₅₀Li₂₅Si₁₃P₁₂ oxide", "family": "silicate glasses and oxynitrides", "design": {"base": "Al", "second": "Si", "second_percent": 13, "third": "Li", "third_percent": 25, "fourth": "P", "fourth_percent": 12, "nitrogen": 0}, "nominal_atomic_percent": {"Al": 20.53, "Li": 10.27, "O": 58.93, "P": 4.93, "Si": 5.34}, "method": "One cell of this glass, which learned potentials quenched from the melt and DFT then relaxed. One cell's values scatter about the glass's. Springs kept the hot anions from pairing. So fast a quench leaves more disorder than a real glass has, and the composition may really crystallise or unmix. VASP then calculated the cells in r²SCAN+rVV10 at one k-point, without spin. A cell counts as relaxed if no force is over 0.15 eV/Å. A learned potential proposes how the ions follow a strain or a field, and directions in which it slides are pinned. That can leave one cell's modulus a fifth too high. The moduli are Voigt's averages, an upper bound. Neighbours are counted within 1.32 times the cation's usual distance to its three nearest anions, and their means are over the cations. The mean bond length averages each kind of bond's median. The formation energy is from the elements' crystals and molecules, whose runs had their own cutoff and k-meshes, with no correction. The electrons' responses are plain r²SCAN's. The spectrum is of independent electrons on a finer mesh, with the empty bands raised by HSE06's shift. Tauc's line is fitted where α is 30,000 to 200,000 per cm, and no gap is given where it ends well below the cells' lowest transitions. The index is at 633 nm, from ε∞ in a finite field, with that spectrum's dispersion.", "check_against_measurements": {"summary": "Against measurements on dense films and bulk glasses of oxides and oxynitrides, this method's mean error, and its root-mean-square error in a change, were: density 1% low and 5% (45 cases); Young's modulus 18% low and 21% (29 cases); index 1% high and 3% (34 cases); dielectric constant κ 3% low and 37% (76 cases); Tauc gap 13% low and 23% (31 cases, and 1 with no value). Over amorphous materials of all sorts, they were 1% high and 2% for 50 bond lengths, and 1% high and 13% for 53 coordination numbers. No formation energy or thermal conductivity was compared.", "properties": {"density": {"bar": "met", "least_change_taken_as_resolved": "12%"}, "Young's modulus": {"bar": "missed, with an error in a change of 21% (23% among films), against a bar of 11% and 64% for predicting no change", "least_change_taken_as_resolved": "26%"}, "refractive index": {"bar": "missed, with an error in a change of 4.1% among films, against a bar of 3.5% and 19% for predicting no change", "least_change_taken_as_resolved": "7%"}, "dielectric constant κ": {"bar": "missed, with an error in a change of 37% (45% among films), against a bar of 15% and 90% for predicting no change", "least_change_taken_as_resolved": "45%"}, "Tauc gap": {"bar": "missed, with an error in a change of 23%, against a bar of 9% and 39% for predicting no change", "least_change_taken_as_resolved": "26%"}, "mean bond length": {"bar": "missed, with an error in a change of 2.7% among films, against a bar of 2% and 22% for predicting no change", "least_change_taken_as_resolved": "4%"}, "mean coordination number": {"bar": "missed, with an error in a change of 13% (15% among films), against a bar of 10% and 69% for predicting no change", "least_change_taken_as_resolved": "17%"}}}, "atoms_in_the_cell": {"Al": 21, "Li": 10, "O": 59, "P": 5, "Si": 5}, "density_g_per_cm3": 2.866, "youngs_modulus_gpa": 118.566, "mean_coordination": 4.366, "mean_bond_length_angstrom": 1.81, "formation_energy_ev_per_atom": -2.959, "bulk_modulus_gpa": 77.819, "shear_modulus_gpa": 47.576, "failures": [], "structure_from_the_learned_potential": {"cubic_cell_side_angstrom": 10.263, "positions_angstrom": {"Al": [[1.157, 9.333, 7.894], [3.406, 5.514, 4.573], [5.239, 7.004, 9.294], [0.132, 8.68, 4.924], [0.363, 4.001, 7.714], [4.224, 9.859, 7.56], [5.225, 3.232, 3.452], [5.732, 7.322, 3.846], [3.573, 6.5, 1.554], [3.753, 3.561, 0.881], [5.15, 2.027, 7.631], [7.011, 3.809, 0.277], [9.136, 9.791, 0.572], [0.145, 5.247, 4.71], [2.455, 1.219, 9.604], [1.167, 4.349, 0.425], [5.402, 4.846, 6.447], [6.804, 1.051, 1.755], [5.78, 0.236, 4.761], [10.118, 6.953, 6.845], [9.474, 2.294, 1.742]], "Li": [[3.841, 1.093, 2.711], [8.46, 3.388, 4.539], [3.0, 8.748, 2.912], [6.444, 7.88, 1.144], [7.883, 8.691, 3.107], [1.719, 3.616, 3.128], [9.156, 5.526, 9.689], [10.035, 1.816, 9.228], [7.95, 0.337, 7.193], [2.92, 3.334, 8.007]], "O": [[10.095, 5.193, 6.54], [3.759, 2.966, 2.542], [9.093, 2.856, 7.432], [10.196, 8.846, 6.711], [10.064, 8.365, 1.119], [5.889, 6.211, 7.745], [9.152, 6.952, 8.355], [4.12, 6.683, 3.349], [7.084, 6.769, 2.782], [5.503, 0.732, 0.56], [10.012, 1.001, 0.734], [0.027, 3.883, 9.416], [5.039, 6.52, 0.672], [1.993, 4.951, 8.11], [0.207, 3.404, 4.669], [3.995, 10.16, 4.254], [8.781, 1.802, 3.322], [2.221, 7.677, 1.4], [10.022, 7.004, 4.996], [2.76, 5.005, 1.143], [7.751, 2.413, 1.057], [9.997, 1.059, 5.619], [1.398, 2.775, 6.964], [6.612, 4.281, 3.046], [2.6, 9.815, 6.722], [6.067, 6.486, 5.376], [5.343, 3.635, 0.322], [2.476, 2.895, 10.1], [0.575, 6.155, 0.287], [3.554, 6.727, 8.721], [4.57, 9.091, 9.362], [1.665, 7.201, 7.127], [1.31, 8.326, 9.404], [2.123, 1.495, 4.833], [6.899, 7.687, 9.608], [3.092, 0.223, 0.692], [4.716, 8.897, 1.657], [8.687, 9.542, 9.107], [7.695, 9.809, 1.596], [4.642, 3.631, 7.453], [3.886, 1.155, 8.514], [4.662, 4.241, 4.795], [5.151, 0.713, 6.438], [6.882, 2.019, 8.047], [4.815, 8.4, 6.796], [9.217, 9.517, 3.987], [7.391, 8.369, 7.093], [7.58, 4.241, 8.91], [0.401, 3.546, 1.798], [8.859, 5.107, 3.556], [6.268, 8.908, 4.155], [1.803, 5.304, 4.103], [7.457, 0.76, 5.343], [1.136, 0.604, 8.703], [7.085, 3.989, 6.42], [7.937, 5.125, 1.143], [5.884, 1.531, 3.306], [3.59, 5.867, 6.341], [1.704, 9.136, 4.345]], "P": [[4.496, 9.836, 0.492], [7.667, 5.326, 2.644], [0.975, 7.623, 0.455], [7.67, 3.312, 7.681], [2.704, 6.19, 7.605]], "Si": [[0.858, 2.24, 5.56], [2.632, 10.222, 5.1], [6.086, 7.467, 6.691], [8.073, 8.129, 8.602], [8.829, 0.72, 4.517]]}}, "structure_relaxed_by_dft": {"cubic_cell_side_angstrom": 10.28, "positions_angstrom": {"Al": [[1.169, 9.336, 7.911], [3.413, 5.513, 4.577], [5.248, 6.987, 9.305], [0.127, 8.7, 4.935], [0.367, 4.02, 7.729], [4.238, 9.873, 7.584], [5.244, 3.236, 3.458], [5.74, 7.327, 3.856], [3.578, 6.519, 1.558], [3.76, 3.578, 0.879], [5.157, 2.027, 7.634], [7.02, 3.813, 0.279], [9.148, 9.807, 0.576], [0.143, 5.262, 4.713], [2.465, 1.227, 9.62], [1.166, 4.367, 0.432], [5.415, 4.858, 6.449], [6.812, 1.047, 1.758], [5.786, 0.232, 4.769], [10.139, 6.968, 6.853], [9.488, 2.303, 1.748]], "Li": [[3.822, 1.1, 2.703], [8.449, 3.409, 4.552], [2.998, 8.778, 2.918], [6.457, 7.897, 1.14], [7.895, 8.698, 3.122], [1.715, 3.622, 3.137], [9.163, 5.532, 9.712], [10.058, 1.818, 9.233], [7.965, 0.339, 7.207], [2.93, 3.339, 8.021]], "O": [[10.128, 5.207, 6.547], [3.775, 2.986, 2.541], [9.105, 2.877, 7.452], [10.222, 8.859, 6.726], [10.086, 8.382, 1.108], [5.898, 6.208, 7.754], [9.174, 6.961, 8.365], [4.13, 6.683, 3.352], [7.092, 6.77, 2.795], [5.523, 0.716, 0.562], [10.019, 1.006, 0.74], [0.036, 3.901, 9.432], [5.044, 6.518, 0.67], [2.007, 4.962, 8.115], [0.209, 3.417, 4.684], [4.001, 10.183, 4.264], [8.808, 1.814, 3.33], [2.223, 7.692, 1.4], [10.043, 7.02, 5.002], [2.765, 5.02, 1.14], [7.758, 2.419, 1.067], [10.004, 1.066, 5.637], [1.389, 2.778, 6.989], [6.642, 4.279, 3.075], [2.613, 9.821, 6.74], [6.07, 6.488, 5.386], [5.35, 3.632, 0.312], [2.479, 2.906, 10.121], [0.576, 6.169, 0.293], [3.569, 6.741, 8.717], [4.56, 9.116, 9.38], [1.672, 7.212, 7.139], [1.322, 8.324, 9.419], [2.126, 1.499, 4.86], [6.896, 7.697, 9.605], [3.109, 0.246, 0.699], [4.707, 8.905, 1.652], [8.698, 9.55, 9.129], [7.708, 9.824, 1.604], [4.655, 3.635, 7.448], [3.895, 1.162, 8.526], [4.678, 4.248, 4.8], [5.157, 0.71, 6.448], [6.891, 2.03, 8.049], [4.837, 8.417, 6.824], [9.23, 9.539, 4.001], [7.417, 8.369, 7.093], [7.592, 4.244, 8.932], [0.402, 3.551, 1.798], [8.882, 5.127, 3.554], [6.271, 8.915, 4.168], [1.806, 5.317, 4.107], [7.458, 0.765, 5.342], [1.154, 0.588, 8.724], [7.106, 4.01, 6.437], [7.939, 5.128, 1.152], [5.892, 1.531, 3.303], [3.597, 5.878, 6.343], [1.701, 9.161, 4.361]], "P": [[4.501, 9.853, 0.494], [7.68, 5.331, 2.655], [0.979, 7.635, 0.455], [7.683, 3.325, 7.698], [2.714, 6.202, 7.608]], "Si": [[0.853, 2.247, 5.578], [2.639, 10.24, 5.12], [6.101, 7.474, 6.704], [8.087, 8.136, 8.612], [8.84, 0.728, 4.526]]}}, "run_times": ["melt and quench on the learned potential PET-MAD-S 1.6 (with VASP's single points, to correct its pressure), 6 runs (100 to 102 atoms): 6,341 to 11,165 s each on 4 vCPUs (AMD EPYC).", "r²SCAN+rVV10 relaxation in VASP, 6 runs (100 to 102 atoms): 157 to 369 s each on 16 vCPUs (AMD EPYC, Intel Xeon).", "r²SCAN response to a field in VASP, 4 runs (100 to 102 atoms): 457 to 1,172 s each on 16 vCPUs (AMD EPYC, Intel Xeon).", "r²SCAN+rVV10 force constants in VASP, 4 runs (100 to 102 atoms): 540 to 631 s each on 16 vCPUs (AMD EPYC, Intel Xeon).", "r²SCAN+rVV10 elastic constants in VASP, with no result: 924 s on 16 vCPUs (Intel Xeon).", "HSE06 levels in VASP, 4 runs (100 to 102 atoms): 95 to 147 s each on 16 vCPUs (AMD EPYC).", "r²SCAN optical spectrum in VASP, 4 runs (100 to 102 atoms): 336 to 627 s each on 16 vCPUs (AMD EPYC, Intel Xeon).", "r²SCAN+rVV10 elastic constants in VASP, 5 runs (100 to 102 atoms): 670 to 1,472 s each on 16 vCPUs (AMD EPYC)."]}